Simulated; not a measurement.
{"formula": "MnS", "space_group": "P6_3mc", "property": "refractive index and optical absorption", "method": {"name": "r²SCAN by independent particles, moved to HSE06's gap, without excitons, local fields, phonons or spin–orbit coupling", "program": "dft", "known_error": "We have no test on magnets, and in our tests on 54 other crystals with direct gaps over 1.2 eV, it missed the refractive index measured below the gap by 3% on average."}, "notes": ["In a magnet one shift for all transitions is crude, and those within an ion's own shell, which colour many such crystals, are missing. Its magnetic order, with its orbitals, has less symmetry than the given structure, and so adds to any difference between polarisations. Domains, or warmth, would average that part out.", "The onsets share the error of HSE06's gap. In our tests on eight chalcogenides of divalent manganese, HSE06 missed the measured gap by 0.3 eV on average, and was about 1 eV too narrow in the one oxide.", "The remaining notes are on the crystal's structure and ground state.", "r²SCAN can choose the wrong magnetic order, or give one to a crystal that really has none."], "caution": "Some of these results are doubtful; see the notes after them.", "structure": {"cell": {"a": 3.92, "c": 6.426}, "sites": [["Mn", "2b", "1/3", "2/3", 0], ["S", "2b", "1/3", "2/3", 0.3744]], "relaxed_in": "r²SCAN", "starting_structure": "a calculated one from the Materials Project"}, "values": {"refractive_index_at_long_wavelengths": 2.26, "electronic_permittivity": 5.11, "refractive_index_at_589_nm": 2.36, "refractive_index_at_589_nm_by_polarisation": {"across c": 2.36, "along c": 2.37}, "birefringence_at_long_wavelengths": 0.026, "birefringence_at_589_nm": 0.033, "abbe_number": 17, "onset_of_direct_absorption_at_1_per_μm_eV": 4.1, "onset_above_band_gap_eV": 0.17, "onset_of_direct_absorption_at_10_per_μm_eV": 4.21, "direct_absorption_at_589_nm_per_μm": 0, "efficiency_of_an_ideal_solar_cell_0.5_μm_thick_by_direct_absorption_percent": 0.0}, "measured": ["Measured: electronic permittivity 6 (γ).", "Measured: refractive index 2.45 (wurtzite, at 589 nm, mean over directions).", "Measured: refractive index 2.45 (wurtzite, at 589 nm, average over directions)."], "ground_state": {"method": "r²SCAN", "program": "dft", "energy_above_hull_meV_per_atom": 0, "magnetic_order": "antiferromagnetic"}, "notes_on_the_results": {"notes": ["Every transition is moved up by 1.46 eV, which makes the least direct gap 3.99 eV, as in HSE06. The band gap in HSE06 is 3.93 eV, and without phonons nothing is absorbed between the two.", "The transition across r²SCAN's least direct gap is forbidden or nearly so: its Kane energy 2|p|²/m is under 0.01 eV. The first transition at that point whose mean Kane energy is 1 eV or more lies 1.20 eV higher.", "The polarisations' onsets lie close together: their spread, from where one reaches 1 per μm to where all do, is 0.01 eV.", "Up to 11 eV, the mean ε₂, smoothed, has peaks of 8.6 at 5.2 eV, 5.7 at 8.1 eV and 5.9 at 10.4 eV.", "The order of its spins splits polarisations that the given structure makes alike, so the spread of the onsets is unsure, and the birefringence may owe something to that order.", "The remaining notes are on the crystal's structure and ground state.", "In its magnetic order, a distortion strains the crystal by up to 0.3%, which is averaged out in the structure that is given.", "Without a U, the gap in r²SCAN of a compound with moments on an open d shell can be several times too narrow."]}, "run_times": {"this_property": ["HSE06 single point with band energies (16 atoms, 24 k-points, bands at 8 k-points, spin-polarised): 80 s on 16 vCPUs (AMD EPYC).", "r²SCAN single point with independent-particle optics, 2 runs (16 atoms, 216 k-points, spin-polarised): 62 s (1 k-point for the optics, 71 empty bands) and 16 min (105 empty bands) on 16 vCPUs (AMD EPYC).", "Together these used 4.8 vCPU-hours."]}}